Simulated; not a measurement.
{"formula": "VNi2", "space_group": "Immm", "property": "surface energy and work function", "of": {"face": "(1 1 0)", "termination": "VNi2, with VNi2 at 2.04 Å beneath it as cut"}, "method": {"name": "r²SCAN on a slab", "program": "dft", "known_error": "In our r²SCAN tests, work functions were 0.2 eV too low on average and up to 0.7 (37 faces of 16 crystals), and five elements' mean surface energies within 21% of measurement; compounds' are untested."}, "notes": ["The slab has no spin, so any moment that Ni would take up at the face is left out.", "The surface stress is rough: in our test on one face of a metal, it went from 0.8 to 1.9 N/m with the mesh and the thickness.", "The cut breaks 24.5 Ni–Ni (2.49 to 2.50 Å), 24.5 V–Ni (2.51 Å) and 6.1 V–V (2.50 Å) bonds per nm², for the two new faces together.", "The slab is bare and stoichiometric. A learned potential (PET-OMat) chose its cut and starting positions, from which r²SCAN relaxed it. A reconstruction may have been missed, and no other thickness was tried."], "structure": {"cell": {"a": 2.501, "b": 3.534, "c": 7.535}, "sites": [["V", "2a", 0, 0, 0], ["Ni", "4i", 0, 0, 0.3318]], "relaxed_in": "r²SCAN", "starting_structure": "a measured one from the Crystallography Open Database", "slab": {"atoms": 24, "thickness_A": 16.3, "surface_cell": {"a": 4.33, "b": 4.35, "gamma": 119.9}}}, "values": {"surface_energy_J_per_m2": 2.52, "work_function_eV": 4.95, "tensile_surface_stress_averaged_over_directions_N_per_m": 3.0, "outer_atoms_move_out_from_slab_middle_A": {"Ni": -0.05, "V": -0.01}}, "ground_state": {"method": "r²SCAN", "program": "dft", "energy_above_hull_meV_per_atom": 0, "magnetic_order": "none"}, "run_times": {"this_property": ["The learned potential PET-OMat, screening and relaxations of candidate slabs, 3 runs (at most 112 atoms): from 21 s (1 face) to 71 s (13 faces) on 16 vCPUs, summing to 1.9 min.", "r²SCAN relaxation in a fixed cell, 3 runs (cell with vacuum): from 58 s (12 atoms, 165 k-points, 4 steps) to 3.0 min (24 atoms, 81 k-points, 7 steps) on 16 vCPUs, summing to 5.1 min.", "r²SCAN single point, 3 runs (cell with vacuum): from 13 s (12 atoms, 352 k-points) to 65 s (15 atoms, 286 k-points) on 16 vCPUs, summing to 1.8 min.", "r²SCAN single point, 3 runs (3 atoms): from 45 s (5,408 k-points) to 93 s (6,336 k-points) on 4 vCPUs (AMD EPYC), summing to 3.1 min.", "Together these used 2.6 vCPU-hours.", "These runs were for 3 cuts of its faces together."]}}